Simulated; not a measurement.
{"formula": "CaMn4P12", "space_group": "Im-3", "property": "relaxed structure and formation energy", "method": {"name": "r²SCAN", "program": "dft", "known_error": "On magnetic metals in our tests, it missed measured formation enthalpies by 0.08 eV per atom and volumes by 2% on average. Its competing phases and elements may have used any of our builds. Put on one zero, their energies agreed within 0.13 meV per atom in nine of ten, but about one magnetic run in fifty ended in another state."}, "notes": ["A learned potential took the relaxation's first steps, and DFT finished it. No distortion of lower symmetry was looked for, except any that an order of spins or orbitals brings, so the crystal may be unstable against one.", "The hull is built from a list of measured and predicted phases of these elements, in the same method. Most of those were relaxed by a learned potential and then loosely by DFT, which in a few left the potential's cell as it was.", "In our tests the cohesive energies of 22 transition metals missed by 0.4 eV per atom on average, and a compound carries its elements' errors in proportion.", "The states at the Fermi level are averaged over about 0.1 eV.", "Our list of phases has no other structure of this formula, so none was compared.", "r²SCAN can give a metal moments that are too large, or that the real one lacks, and can choose the wrong order."], "values": {"formation_energy_eV_per_atom": -0.435, "energy_above_hull_meV_per_atom": 81, "cohesive_energy_eV_per_atom": 3.71, "band_gap_eV": 0.0, "states_at_fermi_level_per_eV_per_atom": 0.29, "unenhanced_sommerfeld_coefficient_mJ_per_K2_per_mol_of_atoms": 0.69, "density_g_per_cm3": 4.15, "volume_Å3_per_atom": 14.85, "magnetic_order": "ferromagnetic", "kind_of_order_is_decided_in_this_method": true, "net_moment_μB_per_formula_unit": 5.93, "dimensions_of_bonding": 3, "is_polar": false, "nearest_neighbours_Å": {"P–P": 2.28, "Mn–P": 2.32, "Ca–P": 3.05}, "neighbours": {"Ca": "12 P at 3.05 Å", "Mn": "6 P at 2.32 Å [MnP₆ octahedron, angles 83 to 97°]", "P": "2 P at 2.28 and 2.31 Å, 2 Mn at 2.32 Å and 1 Ca at 3.05 Å"}, "shortest_distances_of_other_pairs_Å": {"Ca–Mn": 3.45, "Mn–Mn": 3.98}, "lowest_mixture_of_other_formulas": [{"formula": "MnP4", "space_group": "P-1", "share_of_atoms": 0.743, "formation_energy_eV_per_atom": -0.347, "structure_is_from": "the Materials Project"}, {"formula": "CaMn2P2", "space_group": "P-3m1", "share_of_atoms": 0.217, "formation_energy_eV_per_atom": -0.989, "structure_is_from": "the Materials Project"}, {"formula": "Ca5P8", "space_group": "C2/m", "share_of_atoms": 0.04, "formation_energy_eV_per_atom": -1.081, "structure_is_from": "the Materials Project"}], "energy_above_that_mixture_meV_per_atom": 81}, "structure": {"cell": {"a": 7.962}, "sites": [["Ca", "2a", 0, 0, 0], ["Mn", "8c", 0.25, 0.25, 0.25], ["P", "24g", 0, 0.1434, 0.3547]], "relaxed_in": "r²SCAN", "before_relaxation": {"source": "a calculated one from the Alexandria database", "space_group": "Im-3", "cell": {"a": 7.95}, "sites": [["Ca", "2a", 0, 0, 0], ["Mn", "8c", 0.25, 0.25, 0.25], ["P", "24g", 0, 0.1456, 0.3544]]}}, "notes_on_the_results": {"notes": ["Through its 12 P, Ca shares faces with 8 Mn. Through its 6 P, Mn shares faces with 2 Ca, and corners with 6 Mn (Mn–P–Mn 118°).", "The formation energy is relative to fcc Ca, antiferromagnetic δ-Mn (lower in r²SCAN than its usual form) and black P (measured enthalpies usually start from red P or else from white P, which lies higher)."]}, "run_times": {"relaxation_and_ground_state": ["The learned potential PET-OMat, first guess at the structure, which DFT may not use (17 atoms): 11 s on 4 vCPUs (AMD EPYC).", "r²SCAN single point, 3 runs (17 atoms): from 9 s (6×6×6 k-mesh, light settings) to 17 s (6×6×6 k-mesh, spin-polarised, light settings) on 4 vCPUs (Intel Xeon), summing to 37 s.", "r²SCAN single point, 16 runs (spin-polarised): from 5 s (17 atoms, 256 k-points, light settings) to 95 s (68 atoms, 128 k-points) on 16 vCPUs, summing to 7.2 min.", "r²SCAN relaxation, 5 runs (spin-polarised): from 10 s (17 atoms, 6×6×6 k-mesh, 5 steps) to 72 s (68 atoms, 48 k-points, 5 steps) on 16 vCPUs (AMD EPYC), summing to 3.5 min.", "r²SCAN single point with band energies (17 atoms, 8×8×8 k-mesh, bands at 57 k-points, spin-polarised): 33 s on 16 vCPUs (Intel Xeon).", "Together these used 3.1 vCPU-hours."]}}